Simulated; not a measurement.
{"formula": "CoF3", "space_group": "P4/mbm", "property": "electric field gradients and quadrupole couplings", "method": {"name": "r²SCAN+U (U = 2.3 eV on Co)", "program": "dft", "known_error": "In our tests on 74 crystals, none a known magnet or with a U, 83 quadrupole couplings lay typically 10% from the measured ones, but small ones can be far off, and in four salts with nearly degenerate d orbitals Fe's Mössbauer splittings were mostly 1.6 to 3 times too large."}, "notes": ["The gradients are for atoms at rest. Vzz is the tensor's principal value of largest size. A coupling is the size of eQVzz/h, for the isotope's tabulated quadrupole moment Q (Stone, IAEA, INDC(NDS)-0833, 2021). A site's number counts its element's sites in the structure's order.", "The gradients are those of the magnetic state, whose order, uneven filling of the orbitals or slight distortion can give a site a gradient or an asymmetry that the structure's symmetry forbids. Where it makes a site's atoms differ, the largest is given. An NQR line leaves out the hyperfine field of that order, which would split it.", "The remaining notes are on the crystal's structure and ground state.", "In our tests on five chlorides and bromides, the gap in r²SCAN with a U was up to 1.5 eV too narrow. We have tested no fluoride, whose gap may be several eV too narrow.", "r²SCAN+U can choose the wrong magnetic order, or give one to a crystal that really has none."], "caution": "The crystal's structure or ground state is in some doubt; see the notes after the results.", "values": {"sites": {"Co": {"Vzz_1e21_V_per_m2": 19.3, "asymmetry": 0.29, "Vzz_axis": "at right angles to c (towards a neighbouring F)", "isotope": "59Co", "quadrupole_coupling_size_MHz": 196, "highest_NQR_line_MHz": 41.7}, "F1": {"Vzz_1e21_V_per_m2": 15.7, "asymmetry": 0.29}, "F2": {"Vzz_1e21_V_per_m2": 15.1, "asymmetry": 0.16}}}, "structure": {"cell": {"a": 5.371, "c": 3.83}, "sites": [["Co", "2c", 0, 0.5, 0.5], ["F", "2d", 0, 0.5, 0], ["F", "4h", 0.2424, 0.7424, 0.5]], "relaxed_in": "r²SCAN+U (U = 2.3 eV on Co)", "starting_structure": "a calculated one from the Materials Project"}, "ground_state": {"method": "r²SCAN+U", "program": "dft", "energy_above_hull_meV_per_atom": 18, "magnetic_order": "antiferromagnetic"}, "notes_on_the_results": {"notes": ["By Löwdin's projections, Co's d orbitals hold 6.67 electrons, and dxy + dx²−y² − (dxz + dyz)/2 − dz² is +0.76, with z along the axis of Vzz. These counts move charge from anions to cations, so they compare only between sites with like neighbours, and to about 0.03 electron. A positive imbalance makes Vzz more positive, but uneven p orbitals, which aren't counted, often outweigh it.", "The remaining notes are on the crystal's structure and ground state.", "The crystal lies 18 meV per atom above another structure of this formula, in space group C2/c.", "The electrons with a U may settle in several states, and this is the lowest that a search found in this cell."]}, "run_times": {"this_property": ["r²SCAN+U single point with electric field gradients (16 atoms, 245 k-points, spin-polarised): 13 s on 16 vCPUs (AMD EPYC).", "r²SCAN+U single point (16 atoms, 245 k-points, spin-polarised): 11 s on 16 vCPUs (AMD EPYC).", "Together these used 6.4 vCPU-minutes."]}}